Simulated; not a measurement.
{"series": "surface segregation, as the face changes (dopant: Ga; its sublattice: cation sites; crystal: AlN; cover: none)", "what_changes": "the face", "about": "These values are gathered from the members' own records, and the series may have further members that aren't given here. A pair of members is compared in the methods that have both. The methods disagree on it if two put it in opposite orders, each by more than any stated margin, and it's otherwise too close to tell if one is within that margin. Signs are counted likewise. A percentage is null where the mean size is within the margin. Agreement between methods doesn't show that they're right.", "quantities": [{"quantity": "the segregation energy from a deep layer to the lowest site in the outermost layer of the atoms that it replaces, with any cover left in place, in eV", "methods_and_checks": ["Plane-wave PAW DFT on slabs in the DFT code, with no zero-point terms. The structures were relaxed with r²SCAN+rVV10, and any other method is a single point on those. This sort of step missed our check against measurements. Against 6 measured segregation enthalpies on Si(001) and Ge(001), r²SCAN+rVV10 was off by 0.29 eV on average (53% of their mean size), and too low in 4. On the same structures the error was 0.30 eV (53%) in HSE06-D3(BJ), 0.26 eV (47%) in rev-vdW-DF2, 0.28 eV (51%) in RPBE. Of 9 differences over 0.3 eV between those cases, r²SCAN+rVV10 had the right sign in 8, and was off by 0.39 eV (72%) on average. The references are all one laboratory's, from growth that may not have reached equilibrium, and no compound was checked. RPBE has no dispersion term, so can put a state that dispersion binds, as it does a large adsorbed molecule, far too high. The methods' agreement is therefore also counted without it. "], "members": [{"member": "(000-1)-2×2 with metal adatoms", "r²SCAN+rVV10": -0.39, "HSE06-D3(BJ)": -0.37, "rev-vdW-DF2": -0.5, "RPBE": -0.54}, {"member": "(10-10)", "r²SCAN+rVV10": -0.33, "HSE06-D3(BJ)": -0.36, "rev-vdW-DF2": -0.37, "RPBE": -0.41, "ωB97M-V": -0.31}], "agreement": {"margin": 0.03, "all methods but RPBE": {"on_each_member's_sign": {"agree": 2, "disagree": 0}, "on_each_pair's_order": {"agree": 0, "disagree": 0, "too_close_to_tell": 1}}, "all methods": {"on_each_member's_sign": {"agree": 2, "disagree": 0}, "on_each_pair's_order": {"agree": 0, "disagree": 0, "too_close_to_tell": 1}}, "HSE06-D3(BJ) against r²SCAN+rVV10": {"on_each_member's_sign": {"agree": 2, "disagree": 0}, "on_each_pair's_order": {"agree": 0, "disagree": 0, "too_close_to_tell": 1}, "mean_difference": -0.005, "mean_absolute_difference_as_percent_of_the_mean_size": 6.9, "mean_absolute_difference_in_changes_between_members_as_percent_of_their_mean_size": 83.3}, "rev-vdW-DF2 against r²SCAN+rVV10": {"on_each_member's_sign": {"agree": 2, "disagree": 0}, "on_each_pair's_order": {"agree": 1, "disagree": 0}, "mean_difference": -0.075, "mean_absolute_difference_as_percent_of_the_mean_size": 20.8, "mean_absolute_difference_in_changes_between_members_as_percent_of_their_mean_size": 116.7}, "RPBE against r²SCAN+rVV10": {"on_each_member's_sign": {"agree": 2, "disagree": 0}, "on_each_pair's_order": {"agree": 1, "disagree": 0}, "mean_difference": -0.115, "mean_absolute_difference_as_percent_of_the_mean_size": 31.9, "mean_absolute_difference_in_changes_between_members_as_percent_of_their_mean_size": 116.7}}}, {"quantity": "the segregation energy from a deep layer to the lowest site in the second outermost layer of the atoms that it replaces, with any cover left in place, in eV", "methods_and_checks": ["Plane-wave PAW DFT on slabs in the DFT code, with no zero-point terms. The structures were relaxed with r²SCAN+rVV10, and any other method is a single point on those. This sort of step missed our check against measurements. Against 6 measured segregation enthalpies on Si(001) and Ge(001), r²SCAN+rVV10 was off by 0.29 eV on average (53% of their mean size), and too low in 4. On the same structures the error was 0.30 eV (53%) in HSE06-D3(BJ), 0.26 eV (47%) in rev-vdW-DF2, 0.28 eV (51%) in RPBE. Of 9 differences over 0.3 eV between those cases, r²SCAN+rVV10 had the right sign in 8, and was off by 0.39 eV (72%) on average. The references are all one laboratory's, from growth that may not have reached equilibrium, and no compound was checked. RPBE has no dispersion term, so can put a state that dispersion binds, as it does a large adsorbed molecule, far too high. The methods' agreement is therefore also counted without it. "], "members": [{"member": "(000-1)-2×2 with metal adatoms", "r²SCAN+rVV10": -0.09, "HSE06-D3(BJ)": -0.15, "rev-vdW-DF2": -0.12, "RPBE": -0.14, "ωB97M-V": -0.11}, {"member": "(10-10)", "r²SCAN+rVV10": 0.09, "HSE06-D3(BJ)": 0.08, "rev-vdW-DF2": 0.08, "RPBE": 0.05, "ωB97M-V": 0.09}], "agreement": {"margin": 0.03, "all methods but RPBE": {"on_each_member's_sign": {"agree": 2, "disagree": 0}, "on_each_pair's_order": {"agree": 1, "disagree": 0}}, "all methods": {"on_each_member's_sign": {"agree": 2, "disagree": 0}, "on_each_pair's_order": {"agree": 1, "disagree": 0}}, "HSE06-D3(BJ) against r²SCAN+rVV10": {"on_each_member's_sign": {"agree": 2, "disagree": 0}, "on_each_pair's_order": {"agree": 1, "disagree": 0}, "mean_difference": -0.035, "mean_absolute_difference_as_percent_of_the_mean_size": 38.9, "mean_absolute_difference_in_changes_between_members_as_percent_of_their_mean_size": 27.8}, "rev-vdW-DF2 against r²SCAN+rVV10": {"on_each_member's_sign": {"agree": 2, "disagree": 0}, "on_each_pair's_order": {"agree": 1, "disagree": 0}, "mean_difference": -0.02, "mean_absolute_difference_as_percent_of_the_mean_size": 22.2, "mean_absolute_difference_in_changes_between_members_as_percent_of_their_mean_size": 11.1}, "ωB97M-V against r²SCAN+rVV10": {"on_each_member's_sign": {"agree": 2, "disagree": 0}, "on_each_pair's_order": {"agree": 1, "disagree": 0}, "mean_difference": -0.01, "mean_absolute_difference_as_percent_of_the_mean_size": 11.1, "mean_absolute_difference_in_changes_between_members_as_percent_of_their_mean_size": 11.1}, "RPBE against r²SCAN+rVV10": {"on_each_member's_sign": {"agree": 2, "disagree": 0}, "on_each_pair's_order": {"agree": 1, "disagree": 0}, "mean_difference": -0.045, "mean_absolute_difference_as_percent_of_the_mean_size": 50.0, "mean_absolute_difference_in_changes_between_members_as_percent_of_their_mean_size": 5.6}}}]}